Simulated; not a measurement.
{"film": "amorphous In–Ga–Zn oxide (In:Ga:Zn = 1:4:1)", "defect": "one H in an oxygen vacancy", "series": "Single H atoms in oxygen vacancies in amorphous In–Ga–Zn oxide (In:Ga:Zn = 1:4:1), from site to site", "method": "Plane-wave PAW DFT in our DFT code, at the one k-point (¼, ¼, ¼) and at the film's own fixed lattice. r²SCAN found the structures, with the middle of a smooth cutoff at 330 eV in the searches and then at 540 eV. HSE06, DD-PBE0 and HISS are single points at those structures, at 510 eV. DD-PBE0 has 1/ε∞ = 0.294 of exact exchange, by the film's calculated ε∞, and HISS is a double range-separated hybrid. An even number of electrons was relaxed without spin, and then tested for a lower magnetic state in r²SCAN, but in the hybrids only at saddles with a narrow gap. \"HSE06, relaxed\" is no single point, but has each structure converged again in HSE06. At each charge DFT relaxed starting structures about the site, and for a full shell that stayed there a learned potential proposed more. The lowest form at the site was taken, which needn't be the lowest in the cell. Where hops were searched, it then settled, step by step, into any lower minimum that it reaches with its electrons kept, either over less than 0.2 eV or, if that minimum is no hop away, by a way no higher than its lowest hop. Values are for the settled form unless they say otherwise. Only forms with the H on metal were searched, and a hydroxyl beside trapped electrons may lie lower. Further electrons count as the defect's if a metal within 4.2 Å of the H has a good share of them, so their trap may be a new bond beside it. Some starts at −1 moved metals or an O by 1 to 3 Å to make room for one, and how fast such a form arises is unknown. The learned potential followed up only the first round of those starts, and only where that gave a new or lower form. A formation energy has the Fermi level at the conduction edge, counts O from ½O₂ and H from ½H₂ at rest, and has Kumagai and Oba's correction for a charge's images. A level (q/q′) is the Fermi level at which those charges tie. Levels are counted from the same method's conduction edge in the perfect cell, with its atoms at rest, so a negative one is in the gap and a positive one in the band. That edge is at Γ, from a 2×2×2 mesh. Electrons that spread over more than a quarter of the atoms are the band's, and give no value. Atoms' shares and charges, lengths and harmonic wavenumbers are r²SCAN's. A free energy adds the ideal gas and three modes for each atom that comes or goes, and no other change in the film's vibrations or edges. To see whether the glass itself had relaxed, each full shell's form was undone, with any missing O put back in the best of up to 25 holes. A form one hop away wasn't, and may include such a gain. It's the end of one of the lowest few hops, and others may end lower. In, Ga and Zn count as bonded to O within 2.65, 2.35 and 2.5 Å, and to H within 2.45, 2.2 and 2.25. A bond to O is broken or made if it passes that by 0.15 Å on both sides. Coordinates are in Å from the O, the vacant site, the H or the middle of two H.", "film's_making": "The film is modelled by 8 cubic, periodic and stoichiometric cells of 174 atoms, with no surface and no hydrogen of their own. A learned potential cooled each from a melt, at 10 K/ps from 1,900 to 700 K, at no pressure. r²SCAN relaxed the cells to zero pressure, though a cube keeps a shear stress of about 1 GPa, and aged them: it put a vacancy (neutral, and +2) or a proton at each O, or a hydride beside each metal atom, relaxed, undid that and relaxed again, and kept any form that was over 0.04 eV lower with no O–O or metal–metal bond. A wider search can still find lower ones. A sputtered or ALD film isn't made so, and its structure may differ.", "known_errors": "At 34 sites r²SCAN's search was repeated with twice the effort and another seed. Of their 60 forms, 49 kept their energy within 0.05 eV. Seven came out lower, by up to 0.4 eV (about 30% of r²SCAN's gap), and four higher, by up to 0.75. Forms in five compositions were relaxed again in cells eight times as large, in r²SCAN at the lower cutoff and with no new search. Some bare vacancies then gave their electrons to the band, and fell by 0.4 to 1.5 eV (30% of r²SCAN's gap or more), so the small cell can hold forms that a film wouldn't. They were all three neutral ones whose filled level lay within 0.3 eV of the conduction edge, three of 13 from there to 0.7, and seven of nine at +1 within 0.6, but none of 13 deeper forms. With electrons kept at the defect, 39 levels moved by 0.05 eV (root mean square; 4% of that gap), and 81 formation energies by 0.06, but 20 others, in which more than five atoms move over 0.5 Å, by 0.18 (15%). At the same structures, 16 r²SCAN levels differed in VASP by 0.04 eV, and 40 formation energies by 0.07 (root mean squares; 3 and 5% of the gap). From each method's conduction edge, 29 levels lay on average 0.57 eV higher in r²SCAN than in the RPA with G₀W₀'s edge, and 0.40 higher in HSE06 (19 and 14% of G₀W₀'s gap). DD-PBE0's and HISS's differed from the RPA's by 2 and 5% of it (root mean squares), though their gaps are 17% wider. Those tests were made before starts that rearrange the film were added at −1. With about twice the starts, that form's energy then stayed within 0.05 eV at 11 of 16 sites, fell at two, by up to 0.7 eV (about half of r²SCAN's gap), and rose at three, by up to 0.5. In cells eight times as large, 20 forms with two electrons trapped beside one H were relaxed again too. Five of the nine whose filled level lay over r²SCAN's conduction edge or within 0.3 eV of it gave them to the band, but none of 11 deeper ones. With their electrons kept, their levels moved by 0.05 eV (root mean square; 3% of r²SCAN's gap). ", "lab_check": "We found no measured thermodynamic level or formation energy of this defect in an amorphous film, so those and their trends with composition are unchecked. In crystalline ZnO, r²SCAN makes H on an O site a shallow donor, as is observed. Five of hydrogen's harmonic wavenumbers in crystalline ZnO and In₂O₃ were 5.3% from measured ones in r²SCAN (root mean square, with the stretches' anharmonicity taken out), which just misses our bar of 5%. This defect's two were 8% low and 5% high. HSE06's gap of amorphous InGaZnO₄ is 21% under measured ones, and DD-PBE0's and HISS's are 8 to 9% over.", "cell": {"atoms": "In12 Ga48 Zn12 O102", "side_Å": 13.08, "film's_density_g/cm³": 5.53}, "site": "cell 6, site 136 (InGaZn), an O that was chosen at random, apart from its cell's others", "that_O_in_the_perfect_film": {"its_metals_(and_how_many_O_each_has)": "Ga at 1.85 Å (4 O), Zn at 2.03 Å (4 O), In at 2.04 Å (6 O)", "Bader_charge_e": -1.3, "electron's_potential_energy_over_the_mean_at_O_eV": 0.59, "atoms_within_3.5_Å_xyz": "O 0.00 0.00 0.00; Ga 0.45 -0.89 -1.56; Zn -1.79 -0.96 -0.05; In 1.31 0.29 1.54; O -0.91 -2.09 -1.44; O 0.61 0.41 -2.84; O 0.98 2.43 1.46; O -2.76 0.26 -1.35; O 2.43 -1.68 1.18; O 2.10 -1.81 -1.59; O -2.21 -0.19 2.44; O -2.14 2.30 1.06; O 0.60 -0.61 3.27; Ga -0.57 3.27 1.11"}, "cell's_gap_eV": {"r²SCAN": 1.68, "HSE06": 2.82, "DD-PBE0": 3.96, "HISS": 3.75, "HSE06, relaxed": 2.9}, "calculated_static_permittivity_in_the_correction": 11.9, "charges": [{"charge": "+1", "starting_structures": "27", "hydrogen_is": "H on metal", "hydrogen": [{"nearest_O_Å": 2.658, "its_metals": "Ga at 1.71 Å (3 O), In at 1.87 Å (5 O)", "Bader_charge_e": -0.47}], "from_the_chosen_site_Å": 0.77, "film's_change": {"furthest_move": "O by 0.50 Å"}, "atoms_within_3.5_Å_xyz": "H 0.00 0.00 0.00; Ga -0.11 -1.04 -1.35; In 0.74 0.08 1.72; O -0.15 0.22 -2.64; O -1.45 -2.11 -0.80; O 0.28 2.18 1.64; O 1.46 -2.03 -1.40; O 1.74 -1.91 1.39; Zn -2.73 -1.11 0.22; O 2.98 0.24 0.69; Ga 2.85 -1.52 -0.25; Zn 0.92 1.87 -2.50; O -0.17 -0.81 3.34; O 2.22 2.42 -1.13", "H's_wavenumbers_cm⁻¹": [1669, 862, 553], "formation_energy_eV": {"r²SCAN": 3.34, "HSE06": 3.49, "DD-PBE0": 4.02, "HISS": 4.14, "HSE06, relaxed": 3.47}, "of_which_the_images'_correction_in_r²SCAN_eV": 0.13, "a_lower_form_one_hop_away": {"hop": "from H on metal to a hydroxyl", "barrier_in_r²SCAN_eV": 1.51, "formation_energy_eV": {"r²SCAN": 3.04, "HSE06": 3.11, "DD-PBE0": 3.66, "HISS": 3.84, "HSE06, relaxed": 3.14}}, "to_add_for_a_free_energy_eV": {"for its O, against 0.2 bar of O₂": {"100 °C": -0.39}, "for its H, against 0.05 bar of H₂": {"100 °C": 0.31}, "note": "Those two gases can't be in equilibrium together. In H₂, water sets a far lower potential for O, which wasn't calculated."}}, {"charge": "0", "starting_structures": "9, of which 3 gave electrons to the conduction band", "hydrogen_is": "H on metal", "hydrogen": [{"nearest_O_Å": 2.662, "its_metals": "Zn at 1.70 Å (3 O), In at 2.04 Å (4 O)", "Bader_charge_e": -0.41}], "trapped_electrons": {"of_the_highest_filled_level": "Ga with 3 O has 20% (and gains 0.38 e), In with 4 O has 15% (and gains 0.39 e), Zn with 3 O has 5% (and gains 0.12 e)", "closest_of_those_metals": "Ga–Zn at 2.88 Å, against 2.71 in the perfect film"}, "from_the_chosen_site_Å": 0.77, "film's_change": {"furthest_move": "O by 0.58 Å", "move_over_0.5_Å": "1 O", "bonds_broken": "1 Ga–O", "bonds_made": "1 In–O"}, "trapped_electrons'_Kohn–Sham_level_eV": {"r²SCAN": -0.3, "HSE06": -0.91, "DD-PBE0": -1.92, "HISS": -1.5, "HSE06, relaxed": -0.89}, "formation_energy_eV": {"r²SCAN": 4.5, "HSE06": 4.47, "DD-PBE0": 4.54, "HISS": 4.81, "HSE06, relaxed": 4.46}}, {"charge": "−1", "starting_structures": "59, of which 27 gave electrons to the conduction band, 4 trapped their charge elsewhere in the film and 3 went to another place or bonding", "hydrogen_is": "H on metal", "hydrogen": [{"nearest_O_Å": 2.478, "its_metals": "Zn at 1.79 Å (3 O), In at 1.90 Å (5 O)", "Bader_charge_e": -0.47}], "trapped_electrons": {"of_the_highest_filled_level": "In with 4 O has 19% (and gains 0.65 e), Ga with 3 O has 17% (and gains 0.54 e)", "closest_of_those_metals": "In–Ga at 2.67 Å, against 3.43 in the perfect film"}, "from_the_chosen_site_Å": 1.58, "film's_change": {"furthest_move": "O by 0.75 Å", "move_over_0.5_Å": "2 O, 1 Zn and 2 Ga", "bonds_broken": "1 Ga–O", "bonds_made": "1 In–O and 1 Ga–O"}, "atoms_within_3.5_Å_xyz": "H 0.00 0.00 0.00; Zn -0.90 -1.54 0.03; In -1.09 1.43 -0.61; O -2.23 -0.47 -0.98; Ga 1.93 -1.49 -0.55; O -1.05 1.77 1.64; O 0.49 -2.65 -0.67; O 1.96 -0.31 -1.99; O 0.43 2.92 -0.14; Ga 0.61 2.57 1.65; In 2.48 -0.52 1.87; O -0.94 -0.86 3.05; O 2.10 1.64 2.06", "H's_wavenumbers_cm⁻¹": [1266, 1102, 605], "trapped_electrons'_Kohn–Sham_level_eV": {"r²SCAN": -0.89, "HSE06": -1.61, "DD-PBE0": -2.64, "HISS": -2.23, "HSE06, relaxed": -1.66}, "formation_energy_eV": {"r²SCAN": 4.29, "HSE06": 3.89, "DD-PBE0": 3.46, "HISS": 3.81, "HSE06, relaxed": 3.86}, "of_which_the_images'_correction_in_r²SCAN_eV": 0.09, "to_add_for_a_free_energy_eV": {"for its O, against 0.2 bar of O₂": {"100 °C": -0.39}, "for its H, against 0.05 bar of H₂": {"100 °C": 0.3}, "note": "Those two gases can't be in equilibrium together. In H₂, water sets a far lower potential for O, which wasn't calculated."}}], "level_(+1/−1)_from_the_conduction_edge_eV": {"r²SCAN": 0.47, "HSE06": 0.2, "DD-PBE0": -0.28, "HISS": -0.16, "HSE06, relaxed": 0.19}, "that_level_with_the_lower_forms_one_hop_away_eV": {"r²SCAN": 0.62, "HSE06": 0.39, "DD-PBE0": -0.1, "HISS": -0.02, "HSE06, relaxed": 0.36}, "stable_charge_at_the_conduction_edge,_before_any_hop": {"r²SCAN": "+1", "HSE06": "+1", "DD-PBE0": "−1", "HISS": "−1", "HSE06, relaxed": "+1"}, "those_methods_agree_on_it": false, "notes": ["At charge 0, in r²SCAN, the highest filled level lies over the conduction edge or within 0.6 eV of it, so in a larger cell the band may take its electrons."], "note_on_the_runs": "A run of rough relaxations has up to four, with the time of all and the steps of the longest.", "run_times": ["rough r²SCAN relaxations of a search, in our DFT code, 42 runs (174 atoms): 77 to 3,280 s each on 4 vCPUs (AMD EPYC, Intel Xeon).", "relaxations with a learned potential, and not DFT, 2 runs (174 atoms): 6 to 8 s each on one shared H100.", "r²SCAN relaxation and single point, in our DFT code, 4 runs (174 atoms): 258 to 720 s each on 8 vCPUs (AMD EPYC, Intel Xeon).", "single points in HSE06, DD-PBE0, HISS, with the search for lower states, in our DFT code, 3 runs (174 atoms): 43 to 149 s each on one H100.", "HSE06 relaxation and single point, in our DFT code, 3 runs (174 atoms): 24 to 71 s each on one H100.", "r²SCAN force constants by finite differences, in our DFT code, 3 runs (174 atoms): 201 to 607 s each on 8 vCPUs (AMD EPYC, Intel Xeon).", "the molecule O₂ in each method, in our DFT code (2 atoms): 68 s on one H200.", "the molecule H₂ in each method, in our DFT code (2 atoms): 68 s on one H200.", "single points in HSE06, DD-PBE0, HISS, with the search for lower states, in our DFT code (174 atoms): 970 s on 16 vCPUs (AMD EPYC).", "HSE06 relaxation and single point, in our DFT code (174 atoms): 1,206 s on 16 vCPUs (Intel Xeon).", "single points in r²SCAN, HSE06, DD-PBE0, HISS, with the search for lower states, in our DFT code (174 atoms): 3,591 s on 32 vCPUs (AMD EPYC).", "single points in HSE06, with the search for lower states, in our DFT code (174 atoms): 40 s on one H100."]}